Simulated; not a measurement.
{"formula": "Cs4Pm3TmS8", "space_group": "R-3m", "property": "refractive index and optical absorption", "method": {"name": "r²SCAN+rVV10 by independent particles, moved to HSE06's gap, without excitons, local fields, phonons or spin–orbit coupling", "program": "our DFT code", "known_error": "We have no test with 4f electrons held in the core, and in our tests on 54 other crystals with direct gaps over 1.2 eV, it missed the refractive index measured below the gap by 3% on average."}, "notes": ["The 4f electrons of Pm and Tm are held in the core, so every transition from or to them is missing, and the real crystal can absorb light below these onsets.", "The onsets share the error of HSE06's gap. In our tests on six semiconductors with 4f electrons in the core, HSE06's gap was narrower than the measured one, mostly an edge of absorption, by 0.35 eV on average and by up to 0.6.", "The remaining notes are on the crystal's structure and ground state.", "Pm and Tm are calculated as trivalent, with their 4f electrons held in the core, so those moments and levels are left out. Their PAW files are pslibrary's, regenerated with an added f projector that was set by agreement with VASP.", "Tm's empty 4f level may really lie below the conduction band, and narrow the gap.", "The gap in r²SCAN+rVV10 is usually too narrow, unless a real 4f level lies inside it."], "structure": {"cell": {"a": 8.261, "c": 24.122}, "sites": [["Cs", "3a", 0, 0, 0], ["Cs", "9e", 0.5, 0, 0], ["Pm", "9d", 0.5, 0, 0.5], ["Tm", "3b", 0, 0, 0.5], ["S", "6c", 0, 0, 0.2295], ["S", "18h", 0.1619, 0.8381, 0.5616]], "relaxed_in": "r²SCAN+rVV10", "starting_structure": "a calculated one from the Alexandria database"}, "values": {"refractive_index_at_long_wavelengths": 2.18, "electronic_permittivity": 4.77, "refractive_index_at_589_nm": 2.29, "refractive_index_at_589_nm_by_polarisation": {"across c": 2.32, "along c": 2.23}, "birefringence_at_long_wavelengths": 0.069, "birefringence_at_589_nm": 0.088, "abbe_number": 14, "onset_of_direct_absorption_at_1_per_μm_eV": 3.39, "onset_above_band_gap_eV": 0.43, "onset_of_direct_absorption_at_10_per_μm_eV": 3.6, "direct_absorption_at_589_nm_per_μm": 0, "efficiency_of_an_ideal_solar_cell_0.5_μm_thick_by_direct_absorption_percent": 1.7}, "ground_state": {"method": "r²SCAN+rVV10", "program": "our DFT code", "energy_above_hull_meV_per_atom": 8, "magnetic_order_without_4f_moments": "none"}, "notes_on_the_results": {"notes": ["Every transition is moved up by 0.59 eV, which makes the least direct gap 2.96 eV, as in HSE06. That is also its band gap. The calculated cell is nearly 4 copies of a smaller one, whose bands it folds together, so the least direct gap here may be an indirect gap of that smaller cell.", "The transition across r²SCAN+rVV10's least direct gap, at Γ in this cell's folded zone, is weak: its Kane energy 2|p|²/m is 0.01 eV, as a mean over polarisations (0.02 across c and 0.00 along c). Several states lie at each end, and the Kane energy is summed over those at one end. The first transition at that point whose mean Kane energy is 1 eV or more lies 0.43 eV higher.", "Direct absorption that is under 1 per μm, but can still matter in a thick piece, begins at the least direct gap of 2.96 eV.", "The polarisations' onsets lie close together: their spread, from where one reaches 1 per μm to where all do, is 0.01 eV.", "Up to 10 eV, the mean ε₂, smoothed by 0.1 eV, has peaks of 5.1 at 4.5 eV and 8.6 at 7.6 eV.", "Sunlight (AM1.5G) offers 2.1 mA/cm² above the band gap of 2.96 eV, of which a film 500 nm thick on a mirror, with no reflection at its front, absorbs 0.7. With only the radiative loss of a perfect absorber with that gap, a film's efficiency would be 1.7%."]}, "run_times": {"this_property": ["Our DFT code, HSE06 single point with band energies (16 atoms, 25 k-points, bands at 3 k-points): 3.0 min on 16 vCPUs (Intel Xeon).", "Our DFT code, r²SCAN+rVV10 single point with independent-particle optics (16 atoms, 50 k-points, 168 bands, k·p interpolation between the k-points): 1.9 min on 4 vCPUs (Intel Xeon).", "Our DFT code, r²SCAN+rVV10 single point with independent-particle optics (16 atoms, 50 k-points, 1 k-point for the optics, 51 empty bands): 61 s on 4 vCPUs (Intel Xeon).", "Together these used 60 vCPU-minutes."]}}